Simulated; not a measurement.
{"formula": "La3Ag2In2", "space_group": "C2/m", "property": "relaxed structure and formation energy", "method": {"name": "r²SCAN", "program": "dft", "known_error": "On alloys and other crystals with few anions or none in our tests, it missed measured formation enthalpies by 0.05 eV per atom and volumes by 1.5% on average. Its competing phases and elements may have used any of our builds. Put on one zero, their energies agreed within 0.13 meV per atom in nine of ten, but about one magnetic run in fifty ended in another state."}, "notes": ["A learned potential took the relaxation's first steps, and DFT finished it. No distortion of lower symmetry was looked for, except any that an order of spins or orbitals brings, so the crystal may be unstable against one.", "The hull is built from a list of measured and predicted phases of these elements, in the same method. Most of those were relaxed by a learned potential and then loosely by DFT, which in a few left the potential's cell as it was.", "In our tests the cohesive energies of 22 transition metals missed by 0.4 eV per atom on average, and a compound carries its elements' errors in proportion.", "The states at the Fermi level are averaged over about 0.1 eV.", "A label such as La1 counts that element's sites, in the structure's order.", "The formation energy is relative to double hcp La, fcc Ag and tetragonal In.", "Our list of phases has no other structure of this formula, so none was compared."], "values": {"formation_energy_eV_per_atom": -0.468, "energy_above_hull_meV_per_atom": 40, "cohesive_energy_eV_per_atom": 3.66, "band_gap_eV": 0.0, "states_at_fermi_level_per_eV_per_atom": 0.62, "unenhanced_sommerfeld_coefficient_mJ_per_K2_per_mol_of_atoms": 1.45, "density_g_per_cm3": 6.9, "volume_Å3_per_atom": 29.65, "magnetic_order": "none", "dimensions_of_bonding": 3, "is_polar": false, "nearest_neighbours_Å": {"Ag–Ag": 2.83, "Ag–In": 2.88, "La–Ag": 3.19}, "neighbours": {"La1": "6 Ag (4 at 3.38 and 2 at 3.56 Å), 4 In at 3.46 Å and 2 La at 3.86 Å", "La2": "3 Ag (1 at 3.19 and 2 at 3.26 Å), 5 In (1 at 3.34, 2 at 3.39 and 2 at 3.49 Å) and 4 La (1 at 3.86, 1 at 3.94 and 2 at 4.10 Å)", "Ag": "2 Ag at 2.83 Å, 1 In at 2.88 Å and 6 La at 3.19 to 3.56 Å", "In": "1 Ag at 2.88 Å, 1 In at 3.01 Å and 7 La at 3.34 to 3.49 Å"}, "lowest_mixture_of_other_formulas": [{"formula": "La2Ag2In", "space_group": "Cmmm", "share_of_atoms": 0.714, "formation_energy_eV_per_atom": -0.447, "structure_is_by_analogy": true}, {"formula": "LaIn", "space_group": "I4/mmm", "share_of_atoms": 0.286, "formation_energy_eV_per_atom": -0.66, "structure_is_from": "our own calculations"}], "energy_above_that_mixture_meV_per_atom": 40}, "structure": {"cell": {"a": 11.739, "b": 4.778, "c": 7.759, "beta": 107.51}, "sites": [["La", "2a", 0, 0, 0], ["La", "4i", 0.1696, 0, 0.6438], ["Ag", "4i", 0.313, 0, 0.064], ["In", "4i", 0.4577, 0, 0.6648]], "relaxed_in": "r²SCAN", "before_relaxation": {"source": "a calculated one from the Alexandria database", "space_group": "C2/m", "cell": {"a": 11.697, "b": 4.791, "c": 7.692, "beta": 105.91}, "sites": [["La", "2a", 0, 0, 0], ["La", "4i", 0.1679, 0, 0.6397], ["Ag", "4i", 0.3147, 0, 0.0615], ["In", "4i", 0.4561, 0, 0.6685]]}}, "notes_on_the_results": {"notes": ["No lower state came from starting with parallel or opposed spins."]}, "run_times": {"relaxation_and_ground_state": ["The learned potential PET-MAD, first guess at the structure, which DFT may not use (7 atoms): 13 s on 4 vCPUs (AMD EPYC).", "r²SCAN single point, 9 runs (7 atoms): from 14 s (192 k-points, light settings) to 33 s (192 k-points, spin-polarised, light settings) on 4 vCPUs (AMD EPYC), summing to 3.6 min.", "r²SCAN single point, 4 runs: from 14 s (7 atoms, 480 k-points) to 25 s (14 atoms, 96 k-points, spin-polarised, light settings) on 16 vCPUs (AMD EPYC), summing to 80 s.", "r²SCAN relaxation (7 atoms, 192 k-points, 6 steps): 15 s on 16 vCPUs (AMD EPYC).", "r²SCAN single point with band energies (7 atoms, 240 k-points, bands at 282 k-points): 18 s on 16 vCPUs (AMD EPYC).", "Together these used 45 vCPU-minutes."]}}